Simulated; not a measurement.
{"formula": "SrRu2Ge3", "space_group": "Cmcm", "property": "Mössbauer parameters", "of": {"nucleus": "99Ru"}, "method": {"name": "r²SCAN", "program": "dft", "known_error": "In our tests its isomer shifts missed 11 measured ones by 0.06 mm/s on average, of a range of 1.9."}, "notes": ["The parameters are for atoms at rest. Velocities are for the γ ray of 89.4 keV. The coupling is eQVzz, for the excited level's tabulated quadrupole moment Q of +231 mb (Stone, IAEA, INDC(NDS)-0833, 2021).", "The isomer shift is against Ru metal, from the density at the nucleus by a straight line that is fitted to the measured shifts of 11 sites. Four of those are complex ions, which we calculated in salts of our own choice. We haven't compared this nucleus's calculated couplings with measured ones."], "structure": {"cell": {"a": 10.184, "b": 7.596, "c": 5.727}, "sites": [["Sr", "4c", 0, 0.1578, 0.25], ["Ru", "8e", 0.3064, 0, 0], ["Ge", "4c", 0, 0.5698, 0.25], ["Ge", "8g", 0.1887, 0.7901, 0.25]], "relaxed_in": "r²SCAN", "starting_structure": "a calculated one from the Alexandria database"}, "values": {"sites": {"Ru": {"isomer_shift_mm_per_s": -0.52, "quadrupole_coupling_mm_per_s": -0.39, "Vzz_1e21_V_per_m2": -5.0, "asymmetry": 0.75, "Vzz_axis": "at 33° to its shortest bond (to Ge)"}}}, "ground_state": {"method": "r²SCAN", "program": "dft", "energy_above_hull_meV_per_atom": 108, "magnetic_order": "none"}, "notes_on_the_results": {"notes": ["By Löwdin's projections, Ru's d orbitals hold 7.54 electrons, and dxy + dx²−y² − (dxz + dyz)/2 − dz² is +0.04, with z along the axis of Vzz. These counts move charge from anions to cations, so they compare only between sites with like neighbours, and to about 0.03 electron. A positive imbalance makes Vzz more positive, but uneven p orbitals, which aren't counted, often outweigh it."]}, "run_times": {"this_property": ["r²SCAN single point with electric field gradients, 2 runs (12 atoms): 8 s (420 k-points) and 10 s (900 k-points) on 16 vCPUs (AMD EPYC).", "r²SCAN single point (12 atoms, 420 k-points): 16 s on 16 vCPUs (Intel Xeon).", "Together these used 9.1 vCPU-minutes."]}}